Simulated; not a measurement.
{"formula": "Sc2Co2Ge", "space_group": "Immm", "property": "relaxed structure and formation energy", "method": {"name": "r²SCAN", "program": "dft", "known_error": "On magnetic metals in our tests, it missed measured formation enthalpies by 0.08 eV per atom and volumes by 2% on average. Its competing phases and elements may have used any of our builds. Put on one zero, their energies agreed within 0.13 meV per atom in nine of ten, but about one magnetic run in fifty ended in another state."}, "notes": ["A learned potential took the relaxation's first steps, and DFT finished it. No distortion of lower symmetry was looked for, except any that an order of spins or orbitals brings, so the crystal may be unstable against one.", "The hull is built from a list of measured and predicted phases of these elements, in the same method. Most of those were relaxed by a learned potential and then loosely by DFT, which in a few left the potential's cell as it was.", "In our tests the cohesive energies of 22 transition metals missed by 0.4 eV per atom on average, and a compound carries its elements' errors in proportion.", "The states at the Fermi level are averaged over about 0.1 eV.", "The formation energy is relative to hcp Sc (ferromagnetic in r²SCAN, unlike the real metal; the moments lower that metal by about 40 meV per Sc atom), ferromagnetic fcc Co (lower in r²SCAN than its usual form) and diamond Ge.", "Our list of phases has no other structure of this formula, so none was compared.", "r²SCAN puts the magnetic metals Cr, Fe and Co too low in energy beside many of their compounds, so one that has been made can seem unstable, most of all where that element is among its competing phases. In our tests, the formation energies of CoSb, Co₂P, Zr₂Co, HfCo₂, FeGe, FeSi and Cr₃Si lay about 0.1 to 0.2 eV per atom above measured ones, but those of Pt's alloys with Cr or Fe (CrPt₃, FePt, FePt₃ and Fe₃Pt) lay about as far below.", "r²SCAN can give a metal moments that are too large, or that the real one lacks, and can choose the wrong order."], "values": {"formation_energy_eV_per_atom": -0.463, "energy_above_hull_meV_per_atom": 100, "cohesive_energy_eV_per_atom": 4.74, "band_gap_eV": 0.0, "states_at_fermi_level_per_eV_per_atom": 0.4, "unenhanced_sommerfeld_coefficient_mJ_per_K2_per_mol_of_atoms": 0.95, "density_g_per_cm3": 5.91, "volume_Å3_per_atom": 15.75, "magnetic_order": "ferromagnetic", "kind_of_order_is_decided_in_this_method": true, "net_moment_μB_per_formula_unit": 1.01, "dimensions_of_bonding": 3, "is_polar": false, "nearest_neighbours_Å": {"Co–Co": 2.22, "Co–Ge": 2.44, "Sc–Co": 2.72}, "neighbours": {"Sc": "6 Co (2 at 2.72 and 4 at 2.78 Å), 4 Ge (2 at 2.99 and 2 at 3.06 Å) and 5 Sc (1 at 3.20 and 4 at 3.29 Å)", "Co": "2 Co at 2.22 and 2.82 Å, 2 Ge at 2.44 Å and 6 Sc (2 at 2.72 and 4 at 2.78 Å)", "Ge": "4 Co at 2.44 Å and 8 Sc (4 at 2.99 and 4 at 3.06 Å) [distorted icosahedron]"}, "shortest_distances_of_other_pairs_Å": {"Ge–Ge": 3.97}, "lowest_mixture_of_other_formulas": [{"formula": "ScCo2", "space_group": "Fd-3m", "share_of_atoms": 0.429, "formation_energy_eV_per_atom": -0.275, "structure_is_from": "the Materials Project"}, {"formula": "ScCoGe", "space_group": "Pnma", "share_of_atoms": 0.343, "formation_energy_eV_per_atom": -0.686, "structure_is_from": "the Materials Project"}, {"formula": "Sc5Ge3", "space_group": "P6_3/mcm", "share_of_atoms": 0.229, "formation_energy_eV_per_atom": -0.919, "structure_is_from": "the Materials Project"}], "energy_above_that_mixture_meV_per_atom": 100}, "structure": {"cell": {"a": 3.972, "b": 5.045, "c": 7.857}, "sites": [["Sc", "4i", 0, 0, 0.2961], ["Co", "4g", 0, 0.2799, 0], ["Ge", "2b", 0, 0.5, 0.5]], "relaxed_in": "r²SCAN", "before_relaxation": {"source": "a calculated one from the Alexandria database", "space_group": "Immm", "cell": {"a": 3.914, "b": 5.172, "c": 7.754}, "sites": [["Sc", "4i", 0, 0, 0.2962], ["Co", "4g", 0, 0.2756, 0], ["Ge", "2b", 0, 0.5, 0.5]]}}, "run_times": {"relaxation_and_ground_state": ["The learned potential PET-OMat, first guess at the structure, which DFT may not use (5 atoms): 11 s on 4 vCPUs (AMD EPYC).", "r²SCAN single point, 7 runs: from 7 s (5 atoms, 576 k-points, light settings) to 25 s (5 atoms, 1,280 k-points, spin-polarised) on 4 vCPUs (Intel Xeon), summing to 1.8 min.", "r²SCAN single point, 9 runs (spin-polarised): from 9 s (10 atoms, 288 k-points, light settings) to 35 s (10 atoms, 600 k-points) on 16 vCPUs, summing to 3.4 min.", "r²SCAN relaxation, 3 runs (spin-polarised): from 8 s (5 atoms, 576 k-points, 7 steps) to 35 s (10 atoms, 240 k-points, 6 steps) on 16 vCPUs, summing to 66 s.", "r²SCAN single point (10 atoms, 288 k-points, spin-polarised, light settings): 2.4 min on 4 vCPUs (Intel Xeon).", "r²SCAN single point with band energies (5 atoms, 1,280 k-points, bands at 437 k-points, spin-polarised): 13 s on 16 vCPUs (AMD EPYC).", "Together these used 93 vCPU-minutes."]}}